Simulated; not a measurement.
{"formula": "MnCu5Sn2", "space_group": "P4/mmm", "property": "optical response and colour of a metal", "method": {"name": "r²SCAN", "program": "dft", "known_error": "In our tests on 21 metals, its reflectance near 633 nm missed the measured one by 4 percentage points in the median, but by 19 to 28 in copper, TiN and AuAl₂, and in an earlier test by 38 in VN."}, "notes": ["The spectrum is that of independent particles, without local fields or spin–orbit coupling. The free electrons' damping isn't calculated, but taken as 0.1 eV. The transitions between bands are smeared by 0.1 eV, and their lifetimes, which would smooth peaks and dips, are left out.", "A reflectance is a flat surface's at normal incidence, and the colour is that of its mirror reflection in daylight. They and ε are means over polarisations. The film is free-standing and has that mean ε, and the sunlight is AM1.5G. The sphere is far smaller than the wavelength, and a value for a range is a mean over photon energy.", "r²SCAN puts the filled d bands of Cu too high, so any transitions from them begin too low, in a true metal by some tenths of an eV. These are the figures of the magnetic order that is given, and can change much with that order. The plasma energy and colour can be far off if the moments are false.", "The lowest plasmon is taken as the first energy at which ε₁ rises through zero with an ε₂ under 2, or under 5 if that zero is sharp. The strongest peak of energy loss can lie far higher. Over 8 eV ε₁ often grazes zero, so the plasmon can be many eV wide, and another zero could have counted. Its energy hasn't been tested against measurement.", "The remaining notes are on the crystal's structure and ground state.", "r²SCAN puts grey tin, the reference for Sn, about 0.1 eV per atom too far below white tin, the metal (against the real difference in Mehl et al., arXiv:2010.07168). So a metal's formation energy can be about 0.1 eV too high for each Sn atom, as our fit to measured intermetallics also finds, with a wide scatter. That changes its energy above the hull only where elemental Sn is a competing phase.", "r²SCAN can give a metal moments that are too large, or that the real one lacks, and can choose the wrong order."], "caution": "The crystal's structure or ground state is in some doubt; see the notes after the results.", "values": {"unscreened_plasma_energy_of_free_electrons_eV": 6.23, "least_unscreened_plasma_energy_over_polarisations_eV": 6.05, "polarisation_of_plasmon_and_onset": "none, as they are those of the mean ε", "lowest_plasmon_eV": 15.06, "interband_onset_eV": null, "reflectance_percent": {"450 nm": 56, "550 nm": 61, "633 nm": 62, "650 nm": 63}, "permittivity_at_633_nm": {"ε1": -8.2, "ε2": 17}, "interband_ε2": {"0.5 eV": 60, "0.75 eV": 55, "1 eV": 39, "1.25 eV": 33, "1.5 eV": 24, "2 eV": 16, "3 eV": 11, "5 eV": 7.8}, "plasmonic_quality_−ε1/ε2_at_633_nm": 0.49, "colour_CIELAB": {"L*": 82, "a*": -1, "b*": 4, "C*": 4}, "sunlight_absorbed_by_an_opaque_piece_percent": 32, "daylight_through_a_10_nm_film_percent": 25, "width_of_hyperbolic_range_eV": 0.0, "absorption_of_a_small_sphere_in_water_um2_per_um3": {"400 to 700 nm": 18, "700 to 1350 nm": 4.1}, "mean_interband_ε2_from_800_to_2500_nm": 42}, "structure": {"cell": {"a": 4.03, "c": 7.129}, "sites": [["Mn", "1a", 0, 0, 0], ["Cu", "1d", 0.5, 0.5, 0.5], ["Cu", "4i", 0, 0.5, 0.2563], ["Sn", "1b", 0, 0, 0.5], ["Sn", "1c", 0.5, 0.5, 0]], "relaxed_in": "r²SCAN", "starting_structure": "a calculated one from the Open Quantum Materials Database"}, "ground_state": {"method": "r²SCAN", "program": "dft", "energy_above_hull_meV_per_atom": 82, "magnetic_order": "ferromagnetic"}, "notes_on_the_results": {"notes": ["The free electrons' plasma energy is 6.23 eV (6.3 across c and 6.0 along c). With the transitions between bands, the lowest plasmon lies at 15.06 eV, where the mean ε₁ rises through zero and ε₂, with the free electrons' part, is 0.82.", "The mean ε₂ of the transitions between bands is already over 1 at 0.3 eV, the lowest energy that is looked at, so no onset is given. A clear window, in which it stays under 1 just above the plasmon, is looked for only where the plasmon lies under 5 eV.", "At 633 nm, by axis, ε is −4.8 + 16i across c and −15 + 17i along c. Depending on the polarisation, it reflects 57% across c and 72% along c, a contrast of 15 points.", "The absorption of a small sphere of it in water has no strong, clear peak between 0.5 and 5 eV, but rises to 64 μm² per μm³ by 5 eV. The sphere's plasmon needs ε₁ near −3.5 and a small ε₂.", "The remaining notes are on the crystal's structure and ground state.", "The crystal's relaxation moved far from the starting structure."]}, "run_times": {"this_property": ["r²SCAN single point with independent-particle optics (8 atoms, 720 k-points, 180-point k-mesh for the optics, 114 bands, k·p interpolation between the k-points, spin-polarised): 91 s on 4 vCPUs (AMD EPYC)."]}}